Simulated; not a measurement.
{"formula": "MnV4S8", "space_group": "C2/m", "property": "band gap", "method": {"name": "HSE06, without phonons or spin–orbit coupling", "program": "dft", "known_error": "In our tests on 44 magnetic insulators of 3d metals, HSE06 missed the measured gap, mostly an edge of absorption, by 0.7 eV on average, and was usually too wide."}, "notes": ["Whether the gap is direct is judged in the zone of the magnetic cell, which is twice as large as the crystal's primitive cell and folds its bands.", "HSE06 can open a false gap in a magnetic chalcogenide, pnictide or intermetallic compound of V, Cr, Fe, Co or Ni that is really a metal, or make a real gap far too wide: in one of our tests three times the measured one.", "The remaining notes are on the crystal's structure and ground state.", "r²SCAN can choose the wrong magnetic order, or give one to a crystal that really has none."], "caution": "The crystal's structure or ground state is in some doubt; see the notes after the results.", "values": {"band_gap_eV": 1.1, "gap_type": "direct", "least_direct_gap_eV": 1.1}, "structure": {"cell": {"a": 11.725, "b": 6.782, "c": 8.154, "beta": 134.43}, "sites": [["Mn", "2a", 0, 0, 0], ["V", "4h", 0, 0.2792, 0.5], ["V", "4i", 0.2751, 0, 0.0394], ["S", "4i", 0.0107, 0, 0.3178], ["S", "4i", 0.4487, 0, 0.6604], ["S", "8j", 0.2174, 0.2514, 0.1724]], "relaxed_in": "r²SCAN", "starting_structure": "a calculated one from the Alexandria database"}, "ground_state": {"method": "r²SCAN", "program": "dft", "energy_above_hull_meV_per_atom": 6, "band_gap_eV": 0.24, "magnetic_order": "antiferromagnetic"}, "notes_on_the_results": {"notes": ["The remaining notes are on the crystal's structure and ground state.", "The crystal lies 6 meV per atom above another structure of this formula, one built by analogy in space group P-1.", "In its magnetic order, a distortion shifts atoms by up to 0.04 Å, which is averaged out in the structure that is given.", "Calculated moments can open a gap as narrow as this crystal's in one that is really a metal, as r²SCAN's do in TaSe₂, though a real gap may also be wider."]}, "run_times": {"this_property": ["HSE06 single point with band energies (26 atoms, 18 k-points, bands at 6 k-points, spin-polarised): 86 s on 16 vCPUs (AMD EPYC)."]}}